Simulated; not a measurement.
{"formula": "LiTl2MgCl5", "space_group": "Cmc2_1", "property": "electric field gradients and quadrupole couplings", "method": {"name": "r²SCAN+rVV10", "program": "dft", "known_error": "In our tests on 74 crystals, 83 quadrupole couplings of various elements lay typically 10% from the measured ones, and within 25% four times in five, though small ones can be far off."}, "notes": ["The gradients are for atoms at rest. Vzz is the tensor's principal value of largest size. A coupling is the size of eQVzz/h, for the isotope's tabulated quadrupole moment Q (Stone, IAEA, INDC(NDS)-0833, 2021). A site's number counts its element's sites in the structure's order.", "Spin–orbit coupling is left out, which can move the gradients at and beside Tl. In our tests it moved some heavy elements' by next to nothing, and Bi's in Bi₂Se₃ by over half.", "We haven't compared a gradient at Tl1 and Tl2 with measurement, so the known error doesn't cover it.", "The remaining notes are on the crystal's structure and ground state.", "Without spin–orbit coupling, the gap in r²SCAN+rVV10 of a halide of Tl or Pb is typically about 10% too narrow.", "With spin–orbit coupling a gap in r²SCAN+rVV10 is usually too narrow, so it needn't be nearer the real one than the gap without."], "caution": "Some of these results are doubtful; see the notes after them.", "values": {"sites": {"Li": {"Vzz_1e21_V_per_m2": 0.104, "asymmetry": 0.61, "isotope": "7Li", "quadrupole_coupling_size_MHz": 0.1, "highest_NQR_line_MHz": 0.053}, "Tl1": {"Vzz_1e21_V_per_m2": 3.46, "asymmetry": 0.79}, "Tl2": {"Vzz_1e21_V_per_m2": -12.2, "asymmetry": 0.76}, "Mg": {"Vzz_1e21_V_per_m2": 0.65, "asymmetry": 0.95, "isotope": "25Mg", "quadrupole_coupling_size_MHz": 3.11, "highest_NQR_line_MHz": 0.83}, "Cl1": {"Vzz_1e21_V_per_m2": 1.64, "asymmetry": 0.02, "Vzz_axis": "at 85° to its shortest bond (to Li)", "isotope": "35Cl", "quadrupole_coupling_size_MHz": 3.24, "highest_NQR_line_MHz": 1.62}, "Cl2": {"Vzz_1e21_V_per_m2": -3.42, "asymmetry": 0.94, "Vzz_axis": "along a", "isotope": "35Cl", "quadrupole_coupling_size_MHz": 6.76, "highest_NQR_line_MHz": 3.85}, "Cl3": {"Vzz_1e21_V_per_m2": 3.42, "asymmetry": 0.79, "Vzz_axis": "along a", "isotope": "35Cl", "quadrupole_coupling_size_MHz": 6.75, "highest_NQR_line_MHz": 3.71}, "Cl4": {"Vzz_1e21_V_per_m2": -4.64, "asymmetry": 0.92, "Vzz_axis": "along b", "isotope": "35Cl", "quadrupole_coupling_size_MHz": 9.16, "highest_NQR_line_MHz": 5.18}, "Cl5": {"Vzz_1e21_V_per_m2": 3.98, "asymmetry": 0.2, "Vzz_axis": "towards a neighbouring Mg", "isotope": "35Cl", "quadrupole_coupling_size_MHz": 7.87, "highest_NQR_line_MHz": 3.96}}}, "structure": {"cell": {"a": 3.846, "b": 17.922, "c": 13.152}, "sites": [["Li", "4a", 0, 0.0601, 0], ["Tl", "4a", 0, 0.3673, 0.1404], ["Tl", "4a", 0, 0.396, 0.7699], ["Mg", "4a", 0, 0.2911, 0.4285], ["Cl", "4a", 0, -0.0008, 0.1521], ["Cl", "4a", 0, 0.155, 0.4507], ["Cl", "4a", 0, 0.1897, 0.0571], ["Cl", "4a", 0, 0.2196, 0.8033], ["Cl", "4a", 0, 0.4317, 0.4005]], "relaxed_in": "r²SCAN+rVV10", "starting_structure": "a calculated one from the Alexandria database"}, "ground_state": {"method": "r²SCAN+rVV10", "program": "dft", "energy_above_hull_meV_per_atom": 29, "magnetic_order": "none"}, "notes_on_the_results": {"notes": ["By Löwdin's projections, Cl2's p orbital along the axis of Vzz holds 1.87 electrons, and the two across it 1.84 each on average; Cl4's p orbital along the axis of Vzz holds 1.89 electrons, and the two across it 1.87 each on average; Cl5's p orbital along the axis of Vzz holds 1.88 electrons, and the two across it 1.92 each on average. These counts move charge from anions to cations, so they compare only between sites with like neighbours, and to about 0.03 electron. In our tests an imbalance of under 0.2 electron followed the gradient poorly.", "Where the asymmetry is near 1, Vzz's sign and axis say little."]}, "run_times": {"this_property": ["r²SCAN+rVV10 single point with electric field gradients (18 atoms, 120 k-points): 21 s on 16 vCPUs (Intel Xeon).", "r²SCAN+rVV10 single point (18 atoms, 120 k-points): 30 s on 16 vCPUs (Intel Xeon).", "Together these used 14 vCPU-minutes."]}}